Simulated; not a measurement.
{"formula": "Nb4MoS10", "space_group": "R3m", "property": "magnetic ground state among collinear orders", "method": {"name": "r²SCAN+rVV10", "program": "dft", "known_error": "On metals with no moment on V to Ni or in an f shell in our tests, it told rightly whether a magnet has a net moment or is an antiferromagnet in 4 of 7, gave moments to 7 of 18 that have no magnetic order, and made weak magnets' moments several times too large. Its competing phases and elements may have used any of our builds. Put on one zero, their energies agreed within 0.13 meV per atom in nine of ten, but about one magnetic run in fifty ended in another state."}, "notes": ["The moments are spins alone, and a site's is that within a sphere whose radius is about 0.4 of its atom's shortest bond.", "A label such as Nb1 counts that element's sites, in the structure's order.", "r²SCAN+rVV10 can give a metal moments that are too large, or that the real one lacks, and can choose the wrong order."], "caution": "Some of these results are doubtful; see the notes after them.", "values": {"magnetic_order": "ferromagnetic", "kind_of_order_is_decided_in_this_method": false, "net_moment_μB_per_formula_unit": 3.28, "magnetisation_T": 0.13, "site_moments_μB": {"Nb1": 0.43, "Nb2": 0.43, "Nb3": 0.43, "Nb4": 0.43}, "spin_polarisation_at_fermi_level_percent": -75, "list_of_orders": [{"order": "spins opposed in none of the Nb1–Nb3 pairs at 6.43 Å, none of the Nb3–Nb4 pairs at 6.44 Å and all of the Nb1–Nb2 pairs at 12.29 Å", "energy_meV_per_magnetic_atom": -0.1}, {"order": "parallel spins", "energy_meV_per_magnetic_atom": 0}, {"order": "spins opposed in none of the Nb1–Nb3 pairs at 6.43 Å, all of the Nb3–Nb4 pairs at 6.44 Å and all of the Nb1–Nb2 pairs at 12.29 Å", "energy_meV_per_magnetic_atom": 0.4}]}, "structure": {"cell": {"a": 3.31, "c": 91.705}, "sites": [["Nb", "3a", 0, 0, 0], ["Nb", "3a", 0, 0, 0.2009], ["Nb", "3a", 0, 0, 0.4003], ["Nb", "3a", 0, 0, 0.8006], ["Mo", "3a", 0, 0, 0.6004], ["S", "3a", 0, 0, 0.1168], ["S", "3a", 0, 0, 0.1511], ["S", "3a", 0, 0, 0.3162], ["S", "3a", 0, 0, 0.3504], ["S", "3a", 0, 0, 0.5172], ["S", "3a", 0, 0, 0.5514], ["S", "3a", 0, 0, 0.7165], ["S", "3a", 0, 0, 0.7507], ["S", "3a", 0, 0, 0.9172], ["S", "3a", 0, 0, 0.9502]], "relaxed_in": "r²SCAN+rVV10", "starting_structure": "a calculated one, made by putting other elements into a structure from the Materials Project or the Crystallography Open Database and relaxing it with the learned potential PET-OMat"}, "ground_state": {"method": "r²SCAN+rVV10", "program": "dft", "energy_above_hull_meV_per_atom": 15}, "notes_on_the_results": {"notes": ["By their coarse meshes of k-points, the list's energies can be several meV off.", "The polarisation is averaged over about 0.1 eV, and is negative since it favours the minority spin.", "The crystal's relaxation moved far from the starting structure.", "The magnetic order is undecided, since the lowest states are too close to rank with confidence. One of them has opposed spins and no net moment, and the values are for another.", "No state is clearly lower than this one, of those found from 39 collinear starts. The list's distances and energies, per Nb, are from rougher runs with fewer k-points, on the structure relaxed from parallel spins. With the two compared states relaxed and with the full k-points, the best other state lies 0.1 meV per Nb lower. That is so slight that parallel spins are shown by convention. The list leaves out further states, from +0.5 up."]}}